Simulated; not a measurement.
{"formula": "SrAgSbTe3", "space_group": "P2_1/m", "property": "spin–orbit splittings at the band edges", "method": {"name": "r²SCAN with spin–orbit coupling", "program": "dft", "known_error": "In our tests on 11 semiconductors with no atom heavier than tellurium, r²SCAN's split-off energies were typically 5% under the measured ones (in Carrier and Wei, arXiv:cond-mat/0403409), while its gaps are usually too narrow, and its spin splittings have had only one test against measurement (Sakano et al., arXiv:1205.3005)."}, "notes": ["The bands, and so the gap, were made self-consistent with spin–orbit coupling, with no atom moved.", "The crystal has an inversion, which with time reversal keeps every level twofold, so no band's spins are split.", "Coordinates of k are in the reciprocal axes of the conventional cell.", "The remaining notes are on the crystal's structure and ground state.", "r²SCAN+rVV10 puts Cu's and Ag's filled d levels too high, so such a compound's gap is typically 0.6 to 1.1 eV too narrow, and can close.", "With spin–orbit coupling a gap in r²SCAN+rVV10 is usually too narrow, so it needn't be nearer the real one than the gap without."], "structure": {"cell": {"a": 8.946, "b": 4.425, "c": 9.771, "beta": 102.9}, "sites": [["Ag", "2e", 0.0739, 0.25, 0.0805], ["Sr", "2e", 0.1842, 0.25, 0.7567], ["Sb", "2e", 0.6702, 0.25, 0.6494], ["Te", "2e", 0.1037, 0.25, 0.383], ["Te", "2e", 0.5672, 0.25, 0.337], ["Te", "2e", 0.7433, 0.25, 0.9798]], "relaxed_in": "r²SCAN+rVV10", "starting_structure": "a calculated one from the Alexandria database"}, "values": {"r²SCAN_gap_without_the_coupling_eV": 0.8, "r²SCAN_gap_with_the_coupling_eV": 0.63, "valence_top_at": "near k = (0.04, 0, −0.37)", "conduction_bottom_at": "zone-boundary point k = (0.5, 0, 0)", "valence_spin_splitting_meV": 0, "valence_spin_splitting_coefficient_α_eV_Å": 0, "conduction_spin_splitting_meV": 0, "conduction_spin_splitting_coefficient_α_eV_Å": 0}, "ground_state": {"method": "r²SCAN+rVV10", "program": "dft", "energy_above_hull_meV_per_atom": 42, "magnetic_order": "none"}, "notes_on_the_results": {"notes": ["Without the coupling, neither edge is a threefold level that lies clear of the other bands, so no split-off energy is given."]}, "run_times": {"this_property": ["r²SCAN single point, 2 runs (12 atoms): 17 s (30 k-points) and 30 s (100 k-points) on 4 vCPUs (AMD EPYC).", "r²SCAN single point with band energies (12 atoms, 72 k-points, bands at 125 k-points): 20 s on 16 vCPUs (AMD EPYC).", "r²SCAN single point with band energies (12 atoms, 72 k-points, bands at 22 k-points): 28 s on 4 vCPUs (AMD EPYC).", "r²SCAN+SOC single point with band energies (12 atoms, 36 k-points, with a search for the band edges over many further k-points): 22 s on 16 vCPUs (AMD EPYC).", "Together these used 16 vCPU-minutes."]}}